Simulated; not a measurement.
{"formula": "Al0.892Ga0.108P", "space_group": "F-43m", "property": "random alloy", "of": {"alloy": "Al1-xGaxP", "x": 0.108}, "method": {"name": "r²SCAN on a special quasirandom cell of 130 atoms, at 0 K and without the entropy of mixing; the gap is HSE06's without spin–orbit coupling, self-consistent on one k-point, plus what a dense mesh adds in the end members, and with degenerate band edges averaged", "program": "The DFT code, and icet 4.0 for the arrangement", "known_error": "In our tests on 14 alloys of tetrahedral semiconductors, the gap (with spin–orbit coupling, where that was calculated) was on average 0.2 eV narrower than the measured one (mostly at low temperature); outside the nitrides the bowing was on average 0.1 eV off, and usually too small; and six alloys' interaction parameters lay on average 0.03 eV from those fitted to phase diagrams, usually above."}, "notes": ["A point with no name holds a band edge of an end member, and in the alloy may lie on a valley's slope.", "The gap with spin–orbit coupling is HSE06's, less the 0.02 eV that the coupling takes from the end members' gaps in r²SCAN, in proportion.", "The distances are means over each shared site's 4 nearest atoms.", "Our list of phases has no other structure of this formula, so none was compared.", "Coordinates of k are in the reciprocal axes of the conventional cell."], "structure": {"cell": {"a": 5.476}, "sites": [[{"Al": 0.892, "Ga": 0.108}, "4a", 0, 0, 0], ["P", "4c", 0.25, 0.25, 0.25]], "relaxed_in": "r²SCAN", "starting_structure": "one between the relaxed AlP and GaP, both begun in the structure of AlP, which is a measured one from the Crystallography Open Database"}, "values": {"band_gap_eV": 2.28, "band_gap_with_spin_orbit_eV": 2.26, "gap_type": "indirect", "valence_top_at": "Γ", "conduction_bottom_at": "X", "gaps_to_the_conduction_edge_at_other_points_eV": {"near k = (0.85, 0, 0)": 2.42}, "bowing_at_this_x_eV": 0.07, "end_members_gaps_in_this_structure_eV": {"AlP": 2.29, "GaP": 2.26}, "mixing_energy_meV_per_atom": 1.1, "interaction_parameter_eV_per_shared_site": 0.023, "formation_energy_eV_per_atom": -0.721, "density_g_per_cm3": 2.53, "volume_Å3_per_atom": 20.53, "volume_above_vegards_law_percent": 0.0, "mean_nearest_neighbour_distances_Å": {"Al–P": 2.37, "Ga–P": 2.37}}, "ground_state": {"method": "r²SCAN", "program": "dft", "energy_above_hull_meV_per_atom": 1}, "notes_on_the_results": {"notes": ["The structure is the supercell's average, in AlP's symmetry, and the atoms lie up to 0.00 Å from its sites. A learned potential took the relaxation's first steps, and DFT finished it.", "The formation energy is relative to fcc Al, α-Ga and black P (measured enthalpies start from red P or else from white P, which lies higher)."]}, "run_times": {"this_property": ["The learned potential PET-MAD, first guess at the structure, which DFT may not use, 2 runs (2 atoms): 10 to 13 s each on 4 vCPUs.", "r²SCAN single point, 6 runs (2 atoms): from 2 s (1,024 k-points) to 10 s (520 k-points) on 4 vCPUs, summing to 27 s.", "r²SCAN relaxation, 2 runs (2 atoms, 6×6×6 k-mesh, 4 steps): 4 to 5 s each on 4 vCPUs (Intel Xeon).", "r²SCAN relaxation (130 atoms, 2×2×2 k-mesh, 4 steps): 8.2 min on 16 vCPUs (Intel Xeon).", "r²SCAN single point with band energies, 9 runs (2 atoms): from 1 s (6×6×6 k-mesh, bands at 27 k-points) to 3 s (65 k-points, bands at 5 k-points) on 4 vCPUs, summing to 22 s.", "r²SCAN single point with band energies (130 atoms, 1 k-point, bands at 7 k-points): 6.9 min on 16 vCPUs (AMD EPYC).", "The learned potential PET-MAD, relaxations of the shaken end members, with the choice of their supercell (130 atoms): 52 s on 4 vCPUs (Intel Xeon).", "HSE06 single point with band energies, 4 runs (2 atoms, bands at 5 k-points): from 15 s (6×6×6 k-mesh) to 75 s (65 k-points) on 16 vCPUs, summing to 2.1 min.", "icet and the learned potential PET-MAD, search for a special quasirandom structure, and its relaxation to start DFT from (130 atoms): 42 s on 4 vCPUs (AMD EPYC).", "r²SCAN+SOC single point with band energies, 2 runs (2 atoms, 65 k-points, bands at 5 k-points): 8 to 9 s each on 4 vCPUs.", "HSE06 single point with unfolded bands (130 atoms, 1 k-point, bands at 3 k-points): 45 min on 16 vCPUs (Intel Xeon).", "Together these used 17 vCPU-hours.", "Its runs, timed or not, include those on its pure end members."]}}